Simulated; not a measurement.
{"formula": "Cs3ReO5", "space_group": "Cmcm", "property": "lattice thermal conductivity", "of": {"temperature_K": 600}, "method": {"name": "the phonons' Boltzmann equation with three-phonon, four-phonon and isotope scattering, and wave-like tunnelling between branches, on forces from r²SCAN", "program": "The DFT code, phono3py 4.13 and FourPhonon 1.3, with our own scripts for the force constants", "known_error": "In our tests near 300 K, some in PBEsol, crystals that were too anharmonic for this method or had imaginary modes came out at 0.3 to 4 times the measured value."}, "notes": ["The crystal is taken as perfectly ordered, and any mixing of its elements on one kind of site, as in a solid solution, would usually lower the conductivity, and greatly if their masses differ widely.", "An element's sites are numbered in the order in which the structure lists them.", "Wavevectors q are in the reciprocal axes of the conventional cell.", "The values leave out spin–orbit coupling.", "The remaining notes are on the crystal's structure and ground state.", "The gap in r²SCAN is typically 20 to 30% too narrow, by our tests."], "caution": "Some of these results are doubtful; see the notes after them.", "values": {"conductivity_W_per_m_K": null}, "structure": {"cell": {"a": 9.739, "b": 8.764, "c": 9.137}, "sites": [["Cs", "4c", 0, 0.1986, 0.25], ["Cs", "8e", 0.2684, 0, 0], ["Re", "4c", 0, 0.7442, 0.25], ["O", "4c", 0, 0.5395, 0.25], ["O", "8f", 0, 0.1587, 0.5772], ["O", "8g", 0.1901, 0.7498, 0.25]], "relaxed_in": "r²SCAN", "starting_structure": "a calculated one from the Materials Cloud three-dimensional crystals database, as copied in the data set Massive Atomic Diversity"}, "ground_state": {"method": "r²SCAN", "program": "dft", "energy_above_hull_meV_per_atom": 0, "magnetic_order": "none"}, "notes_on_the_results": {"notes": ["The conductivity isn't settled, since at 600 K the calculated widths of its phonons are on average 63.3% of their frequencies, counting none as over 100%, and we trust this perturbation theory only up to 8%. Without four-phonon scattering, whose calculated rates are unsure once they are so high, the mean width would be 15.9%. The fitted force constants give no imaginary phonon.", "The solution itself came to 0.57 W/(m K), as a mean over directions. That and the figures below may be far off, and count as no values. In our tests, crystals that were too anharmonic mostly came out at 0.4 to 0.9 times their measured conductivities, but CuI at 4 times. The force constants were fitted to the forces in 78 randomly displaced supercells, with Born charges found by perturbation theory with r²SCAN.", "By direction, the solution came to 0.51 W/(m K) along a, 0.56 along b and 0.65 along c.", "The heat capacity is 1.80 MJ/(m³ K). In displacements as large as classical thermal motion's, the cubic forces are 24% of the harmonic ones. The strongest bonds set that figure, which says little of a loosely held atom. Over all the modes, most of which carry little heat, the phonons' widths are on average 63.3% of their frequencies, and would be 15.9% without four-phonon scattering. Four-phonon collisions make 63% of the scattering of those that carry the heat.", "Half of the heat is carried by phonons below 61 cm⁻¹, and nine tenths below 676, in a spectrum that reaches 878 and whose widest gap runs from 470 to 642. Half is carried by free paths of over 0.43 nm, in modes that hold 1.6% of the heat capacity. Half is carried by phonons that are faster than 1.6 km/s, and half by those that live longer than 0.35 ps. These medians follow whichever modes still carry the heat, so more scattering can raise them.", "By frequency, in steps of 100 cm⁻¹ from zero, the shares of the heat are 57, 2, 1, 16, 6, 0 and 13%, with 4% above 700. By branch, counted from the lowest at each wavevector, the first 6 carry 4, 29, 7, 2, 3 and 1%, and the other 48 together 55%.", "These are the 8 modes with the largest shares of the heat on this mesh of 350 wavevectors, each with its number of equivalent wavevectors, its frequency, speed and lifetime, and their joint share: branch 2 at q = (0, 0, 1/5), ×2, 13 cm⁻¹, 1.8 km/s, 5.4 ps, 5.0%; branch 2 at q = (0, 1/7, 0), ×2, 9 cm⁻¹, 1.6 km/s, 9.8 ps, 4.8%; branch 2 at q = (0, 1/7, 1/5), ×4, 16 cm⁻¹, 1.8 km/s, 2.1 ps, 3.1%; branch 2 at q = (1/5, 0, 0), ×2, 11 cm⁻¹, 1.6 km/s, 3.6 ps, 2.5%; branch 2 at q = (1/5, 1/7, 0), ×4, 14 cm⁻¹, 1.6 km/s, 2.4 ps, 2.5%; branch 2 at q = (1/5, 0, 1/5), ×4, 16 cm⁻¹, 1.6 km/s, 1.6 ps, 1.8%; branch 2 at q = (0, 2/7, 1/5), ×4, 23 cm⁻¹, 1.8 km/s, 1.5 ps, 1.6%; branch 40 at q = (1/5, 1/7, 1/5), ×8, 398 cm⁻¹, 2.3 km/s, 0.53 ps, 1.6%. The modes nearest Γ also stand for the longer waves that the mesh misses, so their shares, and those of the lowest frequencies, depend on the mesh. The four-phonon rates are sampled at random, so the lifetime and share of a mode that is scattered mostly that way can be far off.", "It would be 35% higher without four-phonon scattering, the same with one isotope of each element, and the same by relaxation times, which treat every collision as resisting the flow. Tunnelling between modes gives 92% of it, or 0.52 W/(m K), which is left out of the shares of the heat above. In grains of 100 nm, whose walls scatter every phonon, it is 0.57 W/(m K), or 100% as much. That includes 0.52 W/(m K) of tunnelling, which was calculated again with the walls' scattering added to the modes' widths. Of the heat in those grains, tunnelling aside, half is carried below 64 cm⁻¹ and nine tenths below 677, and the lowest three branches carry 38%. With tunnelling, the conductivity within such a grain is 0.51 W/(m K) along a, 0.55 along b and 0.64 along c. Tunnelling isn't calculated again for the mean values without four-phonon scattering and with one isotope of each element, but is held at 0.52 W/(m K).", "By the fitted force constants, the lowest optical mode at Γ is 40 cm⁻¹, with 51% of its kinetic energy on Cs (50% on Cs1), 37% on O (33% on O2) and 12% on Re; and the lowest mode of the waves that double the cell, at the zone-boundary point q = (1, 0, 0), is 8 cm⁻¹, with 47% of its kinetic energy on Cs (36% on Cs2 and 11% on Cs1) and 45% on O (27% on O2 and 15% on O1). Under 40 cm⁻¹ the fit can be off by tens of cm⁻¹, and can hide a weak instability. A mode can be low because its atoms are heavy, so these shares needn't show which atom is held most loosely.", "At 600 K its phonons are strongly damped. Heat then also shifts their frequencies, which is left out, and can change the value by a third or more.", "Its harmonic spectrum, by frozen waves, leaves it unsettled whether any mode is imaginary. The lowest came out at 2i cm⁻¹ at q = (0, 4/5, 0)."]}, "run_times": {"this_property": ["Drawing of randomly displaced supercells: 2 s on 4 vCPUs (AMD EPYC).", "r²SCAN single point, 62 runs: from 9 s (90 atoms, 2 k-points) to 26 s (90 atoms, 4 k-points) on 16 vCPUs (AMD EPYC), summing to 15 min.", "r²SCAN single point, 20 runs: from 20 s to 29 s (both of those: 54 atoms, 4 k-points) on 4 vCPUs (AMD EPYC), summing to 8.3 min.", "r²SCAN DFPT permittivity and Born charges with their ground state (18 atoms, 32 k-points, further k-points of its own for the field's response): 22 s on 16 vCPUs (AMD EPYC).", "phono3py and FourPhonon, phonon Boltzmann transport with three-phonon scattering and randomly sampled four-phonon processes, after a fit of force constants to given forces (18 atoms, 350 three-phonon q-points): 2.5 min on 16 vCPUs (AMD EPYC).", "Together these used 5.4 vCPU-hours."]}}